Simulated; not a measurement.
{"material": "amorphous Si₅₃Ca₄₇ oxynitride with 37% N", "family": "silicate glasses and oxynitrides", "design": {"base": "Si", "second": "Ca", "second_percent": 47, "third": null, "third_percent": 0, "fourth": null, "fourth_percent": 0, "nitrogen": 37}, "nominal_atomic_percent": {"Ca": 20.51, "N": 20.85, "O": 35.5, "Si": 23.13}, "method": "One cell of this glass, which learned potentials quenched from the melt and DFT then relaxed. One cell's values scatter about the glass's. Springs kept the hot anions from pairing. So fast a quench leaves more disorder than a real glass has, and the composition may really crystallise or unmix. VASP then calculated the cells in r²SCAN+rVV10 at one k-point, without spin. A cell counts as relaxed if no force is over 0.15 eV/Å. A learned potential proposes how the ions follow a strain or a field, and directions in which it slides are pinned. That can leave one cell's modulus a fifth too high. The moduli are Voigt's averages, an upper bound. Neighbours are counted within 1.32 times the cation's usual distance to its three nearest anions, and their means are over the cations. The mean bond length averages each kind of bond's median. The formation energy is from the elements' crystals and molecules, whose runs had their own cutoff and k-meshes, with no correction. The electrons' responses are plain r²SCAN's. The spectrum is of independent electrons on a finer mesh, with the empty bands raised by HSE06's shift. Tauc's line is fitted where α is 30,000 to 200,000 per cm, and no gap is given where it ends well below the cells' lowest transitions. The index is at 633 nm, from ε∞ in a finite field, with that spectrum's dispersion.", "check_against_measurements": {"summary": "Against measurements on dense films and bulk glasses of oxides and oxynitrides, this method's mean error, and its root-mean-square error in a change, were: density 1% low and 5% (45 cases); Young's modulus 18% low and 21% (29 cases); index 1% high and 3% (34 cases); dielectric constant κ 3% low and 37% (76 cases); Tauc gap 13% low and 23% (31 cases, and 1 with no value). Over amorphous materials of all sorts, they were 1% high and 2% for 50 bond lengths, and 1% high and 13% for 53 coordination numbers. No formation energy or thermal conductivity was compared.", "properties": {"density": {"bar": "met", "least_change_taken_as_resolved": "12%"}, "Young's modulus": {"bar": "missed, with an error in a change of 21% (23% among films), against a bar of 11% and 64% for predicting no change", "least_change_taken_as_resolved": "26%"}, "refractive index": {"bar": "missed, with an error in a change of 4.1% among films, against a bar of 3.5% and 19% for predicting no change", "least_change_taken_as_resolved": "7%"}, "dielectric constant κ": {"bar": "missed, with an error in a change of 37% (45% among films), against a bar of 15% and 90% for predicting no change", "least_change_taken_as_resolved": "57%"}, "Tauc gap": {"bar": "missed, with an error in a change of 23%, against a bar of 9% and 39% for predicting no change", "least_change_taken_as_resolved": "26%"}, "mean bond length": {"bar": "missed, with an error in a change of 2.7% among films, against a bar of 2% and 22% for predicting no change", "least_change_taken_as_resolved": "4%"}, "mean coordination number": {"bar": "missed, with an error in a change of 13% (15% among films), against a bar of 10% and 69% for predicting no change", "least_change_taken_as_resolved": "17%"}}}, "atoms_in_the_cell": {"Ca": 21, "N": 22, "O": 36, "Si": 24}, "density_g_per_cm3": 2.913, "youngs_modulus_gpa": 98.704, "mean_coordination": 4.867, "mean_bond_length_angstrom": 2.105, "formation_energy_ev_per_atom": -2.466, "bulk_modulus_gpa": 83.151, "shear_modulus_gpa": 37.9, "failures": [], "structure_from_the_learned_potential": {"cubic_cell_side_angstrom": 11.125, "positions_angstrom": {"Ca": [[10.67, 4.993, 6.362], [7.865, 9.946, 9.783], [5.198, 0.756, 1.403], [0.707, 4.295, 1.111], [4.398, 3.009, 3.667], [10.509, 10.549, 7.552], [1.685, 2.537, 7.357], [2.728, 8.792, 1.94], [8.391, 6.276, 4.155], [0.564, 8.152, 5.678], [6.985, 8.794, 6.234], [2.299, 5.753, 9.369], [0.08, 8.116, 10.937], [4.968, 0.644, 9.108], [3.44, 11.052, 5.061], [9.969, 1.975, 4.22], [9.201, 2.436, 9.573], [6.668, 6.088, 8.644], [8.108, 6.271, 0.545], [5.457, 7.914, 3.688], [4.464, 6.065, 0.798]], "N": [[3.606, 6.896, 7.572], [10.126, 10.147, 1.888], [3.846, 9.378, 8.608], [9.748, 7.333, 1.927], [6.931, 1.814, 5.611], [6.824, 4.453, 6.941], [3.062, 1.901, 1.368], [9.031, 6.314, 9.489], [1.772, 10.876, 2.748], [0.808, 8.502, 3.366], [8.493, 10.582, 6.273], [0.487, 1.063, 0.546], [8.355, 8.829, 3.897], [4.609, 9.095, 5.772], [7.644, 8.834, 0.951], [10.639, 10.642, 4.639], [2.475, 4.246, 3.567], [7.362, 2.575, 0.042], [6.237, 4.356, 4.178], [2.568, 7.849, 10.834], [5.408, 7.917, 10.583], [4.747, 2.558, 10.421]], "O": [[8.078, 4.223, 2.147], [5.276, 0.608, 3.824], [0.423, 5.949, 10.395], [0.819, 2.295, 2.943], [3.6, 6.766, 2.888], [8.947, 3.821, 5.281], [9.23, 0.349, 10.668], [4.992, 9.291, 1.888], [9.381, 1.795, 1.812], [4.336, 4.944, 5.824], [10.604, 4.22, 8.494], [5.46, 3.98, 1.573], [2.751, 2.015, 4.947], [1.468, 9.672, 7.205], [7.715, 8.116, 8.155], [3.085, 0.621, 7.564], [2.054, 4.784, 7.236], [2.234, 6.446, 5.148], [1.095, 6.121, 2.477], [6.856, 0.277, 8.146], [6.537, 6.302, 2.294], [10.569, 6.415, 4.443], [10.112, 7.264, 7.071], [6.889, 2.05, 2.653], [0.486, 3.121, 5.389], [5.849, 10.539, 10.879], [9.984, 8.932, 9.144], [1.84, 10.75, 9.719], [0.072, 1.251, 8.77], [8.527, 2.167, 7.366], [2.112, 2.301, 9.906], [8.149, 0.328, 3.792], [6.437, 6.712, 5.462], [6.15, 5.037, 10.518], [9.86, 4.16, 11.016], [2.837, 4.428, 0.083]], "Si": [[4.043, 8.435, 7.142], [1.637, 1.189, 1.899], [2.476, 10.402, 8.228], [7.654, 0.796, 6.855], [3.075, 5.746, 6.436], [8.009, 2.652, 1.547], [1.049, 1.046, 10.047], [2.404, 5.88, 3.541], [6.004, 9.099, 0.595], [3.233, 2.833, 11.072], [9.27, 7.616, 8.42], [7.767, 3.259, 6.244], [0.296, 10.104, 3.195], [10.247, 5.156, 9.772], [5.976, 5.139, 5.636], [1.646, 2.989, 4.266], [11.013, 7.137, 3.037], [6.529, 4.714, 2.622], [10.007, 0.456, 0.927], [6.773, 1.161, 4.049], [8.84, 8.832, 2.167], [5.98, 3.508, 11.034], [8.969, 10.265, 4.647], [3.894, 8.38, 10.036]]}}, "structure_relaxed_by_dft": {"cubic_cell_side_angstrom": 11.101, "positions_angstrom": {"Ca": [[10.648, 4.988, 6.359], [7.845, 9.927, 9.751], [5.181, 0.745, 1.393], [0.718, 4.294, 1.114], [4.392, 2.986, 3.65], [10.5, 10.509, 7.53], [1.659, 2.547, 7.356], [2.727, 8.77, 1.933], [8.373, 6.267, 4.154], [0.554, 8.134, 5.654], [6.951, 8.792, 6.227], [2.285, 5.748, 9.354], [0.081, 8.109, 10.923], [4.951, 0.67, 9.067], [3.395, 11.015, 5.025], [9.94, 1.986, 4.231], [9.193, 2.427, 9.558], [6.634, 6.095, 8.626], [8.085, 6.258, 0.539], [5.454, 7.903, 3.674], [4.461, 6.054, 0.802]], "N": [[3.602, 6.893, 7.571], [10.114, 10.119, 1.886], [3.859, 9.377, 8.588], [9.726, 7.312, 1.911], [6.921, 1.799, 5.597], [6.788, 4.429, 6.945], [3.061, 1.913, 1.367], [8.994, 6.285, 9.456], [1.778, 10.859, 2.753], [0.811, 8.478, 3.347], [8.486, 10.553, 6.262], [0.487, 1.06, 0.547], [8.345, 8.805, 3.89], [4.588, 9.083, 5.743], [7.634, 8.82, 0.94], [10.632, 10.618, 4.64], [2.484, 4.238, 3.555], [7.349, 2.556, 0.037], [6.218, 4.347, 4.178], [2.578, 7.831, 10.809], [5.417, 7.88, 10.542], [4.738, 2.568, 10.383]], "O": [[8.064, 4.214, 2.141], [5.259, 0.588, 3.805], [0.414, 5.955, 10.372], [0.807, 2.291, 2.941], [3.597, 6.761, 2.88], [8.922, 3.816, 5.287], [9.208, 0.341, 10.646], [4.979, 9.264, 1.872], [9.367, 1.783, 1.818], [4.321, 4.941, 5.825], [10.586, 4.195, 8.487], [5.45, 3.97, 1.57], [2.746, 2.007, 4.932], [1.484, 9.616, 7.195], [7.688, 8.108, 8.138], [3.057, 0.632, 7.543], [2.028, 4.791, 7.225], [2.228, 6.443, 5.137], [1.098, 6.104, 2.464], [6.833, 0.247, 8.123], [6.526, 6.296, 2.295], [10.547, 6.39, 4.425], [10.073, 7.253, 7.04], [6.874, 2.042, 2.645], [0.482, 3.125, 5.378], [5.813, 10.509, 10.838], [9.965, 8.905, 9.126], [1.832, 10.718, 9.704], [0.066, 1.238, 8.75], [8.499, 2.155, 7.37], [2.106, 2.301, 9.884], [8.142, 0.32, 3.784], [6.434, 6.701, 5.468], [6.156, 5.034, 10.498], [9.841, 4.157, 11.01], [2.836, 4.436, 0.085]], "Si": [[4.014, 8.432, 7.117], [1.64, 1.195, 1.898], [2.479, 10.379, 8.215], [7.636, 0.784, 6.84], [3.063, 5.746, 6.432], [7.998, 2.641, 1.54], [1.045, 1.042, 10.03], [2.402, 5.872, 3.534], [5.994, 9.066, 0.578], [3.23, 2.84, 11.042], [9.24, 7.593, 8.401], [7.738, 3.248, 6.247], [0.304, 10.082, 3.189], [10.22, 5.146, 9.755], [5.957, 5.127, 5.638], [1.647, 2.989, 4.254], [10.989, 7.114, 3.017], [6.516, 4.704, 2.624], [9.991, 0.451, 0.929], [6.759, 1.144, 4.035], [8.827, 8.812, 2.161], [5.976, 3.5, 11.003], [8.962, 10.235, 4.641], [3.903, 8.359, 10.003]]}}, "run_times": ["melt and quench on the learned potential PET-MAD-S 1.6 (with VASP's single points, to correct its pressure), 6 runs (96 to 103 atoms): 5,352 to 6,478 s each on 4 vCPUs (Intel Xeon).", "r²SCAN+rVV10 relaxation in VASP, 6 runs (96 to 103 atoms): 194 to 386 s each on 16 vCPUs (AMD EPYC, Intel Xeon).", "r²SCAN response to a field in VASP, 4 runs (96 to 97 atoms): 689 to 1,609 s each on 16 vCPUs (AMD EPYC, Intel Xeon).", "r²SCAN+rVV10 force constants in VASP, 4 runs (96 to 97 atoms): 455 to 822 s each on 16 vCPUs (AMD EPYC, Intel Xeon).", "r²SCAN+rVV10 elastic constants in VASP, 6 runs (96 to 103 atoms): 521 to 778 s each on 16 vCPUs (AMD EPYC, Intel Xeon).", "HSE06 levels in VASP, 4 runs (96 to 97 atoms): 130 to 193 s each on 16 vCPUs (AMD EPYC, Intel Xeon).", "r²SCAN optical spectrum in VASP, 4 runs (96 to 97 atoms): 415 to 726 s each on 16 vCPUs (AMD EPYC, Intel Xeon)."]}